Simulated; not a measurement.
{"reaction": "Hf(NHEt)(NMe2)3 → Hf(NH2)(NMe2)3 + C2H4", "what": "Loss of an alkene from NHEt in tris(dimethylamido)(ethylamido)hafnium, in the gas", "ligands": {"NHEt": "ethylamido", "NMe2": "dimethylamido", "NH2": "amido"}, "about": "Each species is calculated as one uncharged molecule in vacuum, in its lowest form found, whatever its form in a real solid, liquid or vapour. Molecules are chosen to fill series, and some have never been made.", "series": ["Loss of an alkene from NHEt in M(NHEt)(NMe2)3, in the gas", "Loss of an alkene from X in Hf(NMe2)3X, in the gas"], "method": {"program": "The DFT code, in Gaussian basis sets, with all electrons and scalar relativity (X2C).", "structures": "Shapes, conformers and spins were searched with the learned potential OrbMol-v2. The lowest few of each spin were then relaxed in PBE0-D3(BJ), which also gave the harmonic vibrations. That used x2c-TZVPPall on C and H, and the energies' basis on other atoms.", "energies": "Single points on those structures, each with a search for lower electronic states, in x2c-TZVPPall (quadruple zeta from K on) with added diffuse functions, and with no counterpoise correction. Open shells are unrestricted, and so is a singlet where that lowers it. Each species has the spin that is lowest in ωB97M-V, which is the main method. ωB97M(2) is a double hybrid.", "CCSD(T)": "On restricted Hartree–Fock orbitals, in x2c-TZVPPall, plus MP2's change on going to x2c-QZVPPall with added diffuse functions. Hf to Hg instead have cc-pwCVTZ-PP and cc-pwCVQZ-PP, with core potentials. The valence is correlated, with any shells just under it, and the rest is frozen. It isn't extrapolated to a complete basis.", "thermal_terms": "An ideal gas at 1 bar, of rigid rotors with PBE0-D3(BJ)'s unscaled harmonic vibrations. The entropy of modes under about 100 cm⁻¹ is damped by Grimme's formula. Only one conformer counts, so entropies and free energies of floppy molecules are rough. All the methods share these terms, and the spin–orbit shift.", "charges_and_bond_orders": "Intrinsic charges and spin populations come from the DFT code's own form of intrinsic atomic orbitals, and bond orders are Wiberg–Mayer indices in similar orbitals.", "spin_orbit_coupling": "Its shift is that of self-consistent two-component PBE0, in a triple-zeta basis with spin–orbit core potentials on heavy atoms. A light degenerate radical has its first-order lowering instead, and a free F, Cl or Br atom has its hydride's shift plus that lowering (an atom's from the DFT code's built-in PBE atom)."}, "check_against_measurements": "This kind of step is unchecked, as the check had no such case. On 16 measured enthalpies of reductive elimination (of H2, CH4, SiH4 or a halogen, mostly from groups 13 and 14), ωB97M-V is off by a mean of 11 kJ/mol (3.7%), and passes the marks that were set beforehand.", "check_of_the_search": "Of 139 random reactions that were searched again, with 2.5 times the effort and other random starts, 0 of 263 species and 2 of 32 saddles came out over 4 kJ/mol lower. The largest fall in a barrier was 41 kJ/mol (13%). The reaction enthalpies moved by a mean of 0.1 kJ/mol (0.04%). That leaves out 1 whose repeat hadn't ended.", "products_less_reactants": {"enthalpy_at_298_K_kJ_per_mol": {"ωB97M-V": 65.0, "PBE0-D3(BJ)": 80.7, "r²SCAN-D4": 70.1, "ωB97M(2)": 68.5, "CCSD(T)": 63.3}, "agreement": "The 5 values agree on its sign. They span 17 kJ/mol, or 27% of ωB97M-V's.", "its_parts_kJ_per_mol": {"ωB97M-V electronic energy": 77.7, "spin–orbit shift": 0.1, "PBE0-D3(BJ) zero-point energy": -16.3, "heating to 298 K": 3.5}, "PBE0-D3(BJ)_entropy_at_298_K_J_per_mol_K": 168, "ωB97M-V_Gibbs_energy_at_1_bar_kJ_per_mol": {"298 K": 15, "500 K": -22, "700 K": -59}, "D3(BJ)_dispersion's_part_of_PBE0's_value_kJ_per_mol": 12.5}, "barrier": {"path": "One step, in the reactant's spin, in which a hydrogen moves from the alkyl group's second carbon to the ligand's donor atom, whose bond to that group breaks. No other mechanism was searched, and one may be faster.", "search": "It's the lowest found in 48 tries with the learned potential OrbMol-v2, refined in PBE0-D3(BJ). Only the potential's own saddle, which lies close by, was followed downhill to both sides.", "check_against_measurements": "This kind of step is unchecked, as the check had no such case. A check on 9 measured activation energies (of β-hydride elimination from alkyls of B, Al and Ga, and of the decay of SiH4, Si2H6 and GeH4) missed its marks, as only 5 gave a saddle in PBE0. With ωB97M-V added for such saddles, 9 of the same cases give one, and ωB97M-V is off by a mean of 10 kJ/mol (6.3%), and most on Si2H6, whose saddle lies under its products. Its changes between like molecules are 83% off, and too few are clear for a verdict.", "from_the_separate_reactants_to_the_saddle_without_tunnelling": {"enthalpy_at_298_K_kJ_per_mol": {"ωB97M-V": 275.2, "PBE0-D3(BJ)": 267.3, "r²SCAN-D4": 263.3, "ωB97M(2)": 276.3, "CCSD(T)": 274.9}, "agreement": "The 5 values agree on its sign. They span 13 kJ/mol, or 5% of ωB97M-V's.", "its_parts_kJ_per_mol": {"ωB97M-V electronic energy": 291.5, "spin–orbit shift": 0.1, "PBE0-D3(BJ) zero-point energy": -15.6, "heating to 298 K": -0.8}, "PBE0-D3(BJ)_entropy_at_298_K_J_per_mol_K": -6, "ωB97M-V_Gibbs_energy_at_1_bar_kJ_per_mol": {"298 K": 277, "500 K": 278, "700 K": 278}, "D3(BJ)_dispersion's_part_of_PBE0's_value_kJ_per_mol": -3.8}, "saddle_in_PBE0-D3(BJ)": {"imaginary_wavenumber_cm⁻¹": 1069, "breaking": [{"bond": "C–H", "length_Å": 1.708, "order": 0.31}, {"bond": "N–C", "length_Å": 1.546, "order": 0.88}], "forming": [{"bond": "N–H", "length_Å": 1.153, "order": 0.56}], "moving_hydrogen's_intrinsic_charge_e": 0.27, "centre's_intrinsic_charge_e": 1.38, "atoms_Å": "Hf 0.000 0.000 0.000; C -0.090 -3.504 -1.989; C 0.730 -2.978 -0.854; N 0.912 -1.502 -1.273; H 0.278 -1.846 -2.171; H -1.081 -3.863 -1.709; H 0.421 -4.238 -2.611; H 0.228 -2.995 0.120; H 1.725 -3.412 -0.723; H 1.860 -1.357 -1.614; C 1.492 -0.608 2.455; N 1.168 0.487 1.568; C 1.766 1.729 1.981; H 1.129 -0.428 3.476; H 2.575 -0.784 2.511; H 1.035 -1.545 2.111; H 2.862 1.663 2.012; H 1.495 2.534 1.295; H 1.430 2.023 2.985; C -2.292 -0.956 1.961; N -1.739 -0.760 0.648; C -2.588 -1.270 -0.408; H -1.618 -0.564 2.725; H -2.465 -2.020 2.171; H -3.257 -0.443 2.071; H -2.109 -1.173 -1.391; H -3.549 -0.739 -0.449; H -2.793 -2.340 -0.281; C -1.526 2.273 -1.591; N -0.324 1.628 -1.131; C 0.877 2.248 -1.641; H -1.567 3.323 -1.271; H -1.597 2.262 -2.687; H -2.407 1.768 -1.191; H 0.968 3.295 -1.320; H 1.775 1.727 -1.279; H 0.917 2.229 -2.738"}}, "rates": {"method": "Transition-state theory for this one path, with no tunnelling or recrossing. It's capped where the step or its reverse would outrun the collisions of hard spheres 5 Å across. It's the forward rate alone, in the high-pressure limit, so a small molecule at a reactor's pressure can be far slower, and a surface far faster. The rates aren't checked against measurements, and an error of 10 kJ/mol changes one 8-fold at 300 °C. The methods share their entropies, whose error can be tenfold too, and isn't in the spread.", "200 °C": {"log10_of_the_rate_per_s": {"ωB97M-V": -17.7, "PBE0-D3(BJ)": -16.8, "r²SCAN-D4": -16.3, "ωB97M(2)": -17.8, "CCSD(T)": -17.6}, "spread_across_methods_in_powers_of_ten": 1.4, "in_ωB97M-V": {"set_by": "the saddle", "ΔH_kJ_per_mol": 275, "log10_of_the_prefactor_of_exp(−ΔH/RT)_per_s": 12.7}}, "300 °C": {"log10_of_the_rate_per_s": {"ωB97M-V": -12.3, "PBE0-D3(BJ)": -11.5, "r²SCAN-D4": -11.2, "ωB97M(2)": -12.4, "CCSD(T)": -12.2}, "spread_across_methods_in_powers_of_ten": 1.2, "in_ωB97M-V": {"set_by": "the saddle", "ΔH_kJ_per_mol": 275, "log10_of_the_prefactor_of_exp(−ΔH/RT)_per_s": 12.8}}, "400 °C": {"log10_of_the_rate_per_s": {"ωB97M-V": -8.4, "PBE0-D3(BJ)": -7.8, "r²SCAN-D4": -7.5, "ωB97M(2)": -8.5, "CCSD(T)": -8.4}, "spread_across_methods_in_powers_of_ten": 1.0, "in_ωB97M-V": {"set_by": "the saddle", "ΔH_kJ_per_mol": 275, "log10_of_the_prefactor_of_exp(−ΔH/RT)_per_s": 12.9}}}, "species": [{"species": "Hf(NHEt)(NMe2)3", "name": "tris(dimethylamido)(ethylamido)hafnium", "formula": "C8H24HfN4", "spin": "singlet", "starts_relaxed": {"by the learned potential": 40, "by DFT, until clearly higher": 2}, "in_PBE0-D3(BJ)": {"bonds_to_the_centre": [{"ligand": "NHEt", "count": 1, "distances_Å": {"Hf–N": 2.044}, "bond_order": 0.96, "relaxed_force_constant_N_per_m": 289, "ligand's_intrinsic_charge_e": -0.37}, {"ligand": "NMe2", "count": 3, "distances_Å": {"Hf–N": 2.037}, "bond_order": 0.95, "relaxed_force_constant_N_per_m": 301, "ligand's_intrinsic_charge_e": -0.34}], "angles_degrees": {"N–Hf–N": [107, 108, 110, 111]}, "centre's_charge_e": {"intrinsic": 1.38, "Bader": 2.45}, "dipole_moment_D": 0.46, "highest_filled_level_eV": -5.83, "orbital_gap_eV": 5.53, "zero_point_energy_kJ_per_mol": 853.6, "entropy_at_298_K_J_per_mol_K": 635, "strongest_harmonic_infrared_bands_[cm⁻¹,km/mol]": [[532, 122], [989, 360], [1214, 136], [2963, 663], [2996, 305]], "atoms_Å": "Hf 0.000 0.000 0.000; C 0.153 -3.742 -1.858; C 0.875 -2.875 -0.840; N 0.839 -1.462 -1.157; H 0.604 -3.630 -2.847; H -0.897 -3.452 -1.933; H 0.203 -4.800 -1.585; H 0.406 -3.022 0.141; H 1.908 -3.233 -0.730; H 1.260 -1.288 -2.060; C 1.883 -0.649 2.324; N 1.138 0.381 1.646; C 1.360 1.679 2.229; H 1.596 -0.731 3.383; H 2.967 -0.461 2.295; H 1.713 -1.626 1.862; H 2.423 1.963 2.207; H 0.800 2.448 1.690; H 1.041 1.713 3.281; C -2.314 -0.765 1.999; N -1.799 -0.681 0.657; C -2.725 -1.210 -0.314; H -1.589 -0.368 2.712; H -2.536 -1.804 2.287; H -3.247 -0.194 2.113; H -2.308 -1.155 -1.326; H -3.675 -0.655 -0.321; H -2.967 -2.266 -0.120; C -1.418 2.414 -1.498; N -0.243 1.702 -1.077; C 0.979 2.337 -1.509; H -1.440 3.438 -1.098; H -1.478 2.494 -2.593; H -2.319 1.904 -1.151; H 1.075 3.359 -1.113; H 1.857 1.778 -1.160; H 1.050 2.399 -2.604"}}, {"species": "Hf(NH2)(NMe2)3", "name": "amidotris(dimethylamido)hafnium", "formula": "C6H20HfN4", "spin": "singlet", "starts_relaxed": {"by the learned potential": 32, "by DFT, until clearly higher": 2}, "in_PBE0-D3(BJ)": {"bonds_to_the_centre": [{"ligand": "NH2", "count": 1, "distances_Å": {"Hf–N": 2.049}, "bond_order": 0.98, "relaxed_force_constant_N_per_m": 287, "ligand's_intrinsic_charge_e": -0.39}, {"ligand": "NMe2", "count": 3, "distances_Å": {"Hf–N": 2.031}, "bond_order": 0.95, "relaxed_force_constant_N_per_m": 286, "ligand's_intrinsic_charge_e": -0.34}], "angles_degrees": {"N–Hf–N": [108, 109, 110, 112]}, "centre's_charge_e": {"intrinsic": 1.39, "Bader": 2.46}, "dipole_moment_D": 0.41, "highest_filled_level_eV": -5.83, "orbital_gap_eV": 5.49, "zero_point_energy_kJ_per_mol": 703.1, "entropy_at_298_K_J_per_mol_K": 585, "strongest_harmonic_infrared_bands_[cm⁻¹,km/mol]": [[419, 145], [988, 359], [1293, 157], [2964, 642], [2998, 302]], "atoms_Å": "Hf 0.000 0.000 0.000; N 1.596 -1.255 -0.277; H 1.578 -2.192 -0.654; H 2.544 -1.059 0.012; C -2.109 -2.021 -0.441; N -1.691 -1.010 0.498; C -2.550 -0.932 1.648; H -2.094 -3.030 -0.002; H -1.449 -2.041 -1.318; H -3.126 -1.839 -0.816; H -3.585 -0.688 1.366; H -2.584 -1.882 2.201; H -2.204 -0.157 2.335; C 0.799 0.767 2.734; N 0.468 1.335 1.448; C 0.536 2.772 1.443; H 1.817 1.033 3.052; H 0.109 1.103 3.522; H 0.748 -0.328 2.705; H 0.283 3.161 0.456; H 1.543 3.132 1.701; H -0.160 3.214 2.170; C 0.637 1.436 -2.643; N -0.386 1.043 -1.706; C -1.700 1.427 -2.157; H 0.470 0.995 -3.638; H 0.671 2.527 -2.775; H 1.623 1.110 -2.305; H -1.789 2.518 -2.267; H -1.941 0.984 -3.135; H -2.464 1.102 -1.447"}}, {"species": "C2H4", "name": "ethylene", "formula": "C2H4", "smiles": "C=C", "spin": "singlet"}], "run_times": ["search over shapes, conformers and spins, with the learned potential OrbMol-v2, 3 runs (6 to 37 atoms): 14 to 589 s each on 4 vCPUs (AMD EPYC).", "PBE0-D3(BJ) relaxations and vibrations, in the DFT code, 2 runs (31 to 37 atoms): 446 to 965 s each on 16 vCPUs (AMD EPYC).", "single points in four functionals, with PBE0's charges and bond orders, in the DFT code, 3 runs (31 to 37 atoms): 144 to 340 s each on 16 vCPUs (AMD EPYC).", "PBE0-D3(BJ) relaxations and vibrations, in the DFT code (6 atoms): 10 s on 4 vCPUs (AMD EPYC).", "single points in four functionals, with PBE0's charges and bond orders, in the DFT code (6 atoms): 17 s on 4 vCPUs (AMD EPYC).", "PBE0 single points without and with spin–orbit coupling, in the DFT code, 3 runs (31 to 37 atoms): 11 to 45 s each on 16 vCPUs (AMD EPYC).", "CCSD(T) in a triple-zeta basis, and MP2 in a quadruple-zeta one, in the DFT code, 3 runs (31 to 37 atoms): 63 to 86 s each on one H200.", "PBE0 single points without and with spin–orbit coupling, in the DFT code (6 atoms): 3 s on 4 vCPUs (AMD EPYC).", "CCSD(T) in a triple-zeta basis, and MP2 in a quadruple-zeta one, in the DFT code (6 atoms): 5 s on 4 vCPUs (AMD EPYC).", "search for the saddle point, with the learned potential OrbMol-v2 (37 atoms): 1,739 s on 4 vCPUs (AMD EPYC).", "PBE0-D3(BJ) saddle search and vibrations, in the DFT code (37 atoms): 431 s on 16 vCPUs (AMD EPYC)."]}